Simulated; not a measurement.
{"formula": "Rb2Na3ReO6", "space_group": "C2/m", "property": "point defect", "of": {"defect": "Mg on Na's site", "site": ["Na", "4h", 0, 0.1659, 0.5]}, "method": {"name": "r²SCAN supercell at one k-point, searched from several starting structures in PBEsol, corrected for its size, and set against HSE06's band edges", "program": "VASP 6.6.1, with our DFT code for the band edges and the permittivity, and pydefect 0.10.1 for the correction"}, "notes": ["Charges from +1 to −1 were calculated, in a supercell of 48 atoms whose images lie 9.6 Å apart. There, at one mean-value k-point, away from Γ, VASP relaxed eleven defect structures with PBEsol, and then, with r²SCAN, the best at each charge that the defect held. A relaxation stops, often at its first step in the second functional, once it is predicted to gain under 4 meV more in the first or 8 meV in the second, and that gain is counted. One that runs out of steps may have up to 50 meV left. The size correction (after Kumagai and Oba) uses a static permittivity of 10.0 to 17.6 by axis. Of two sites it is on the one that is lowest at a charge of +1, by 0.72 eV in PBEsol. Its other charges were started only there, and on another site its levels may differ.", "The remaining notes are on the crystal's structure and ground state.", "The gap in r²SCAN is typically 20 to 30% too narrow, by our tests."], "caution": "Some of these results are doubtful; see the notes after them.", "values": {"host_band_gap_eV": 3.54, "stable_charges": [1, 0], "further_charges_may_be_stable": true, "transition_levels": [{"charges": "+1/0", "above_valence_band_eV": 2.51, "below_conduction_band_eV": 1.03, "kind": "electron localised at the defect"}], "formation_energy_with_fermi_level_at_valence_band_top_eV": {"+1": -1.68, "0": 0.84}, "formation_energy_with_fermi_level_in_mid_gap_eV": 0.09, "growth_for_these_energies": {"favours_the_defect": "most", "chemical_potentials_from_elements_at_0_K_eV": {"Mg": -2.57, "Na": -0.33}, "in_equilibrium_with": ["the phases into which the crystal would decompose, in its place", "solid Na₅ReO₆ from the Materials Project", "solid Rb₅ReO₆ (structure by analogy)", "solid MgO from the Materials Project", "solid Rb₃ReO₄ (structure by analogy)"]}, "unpaired_electrons": {"+1": 0, "0": 1}, "capture_of_a_carrier": {"charge_before": 0, "captures": "hole", "zero_phonon_line_eV": 2.51, "relaxation_energy_eV": 0.87, "mean_phonon_energy_meV": 70, "huang_rhys_factor": 12.3, "classical_barrier_to_nonradiative_capture_eV": 0.78, "emission_peak_if_radiative_eV": 1.65, "emission_width_at_300_K_eV": 0.62}}, "structure": {"cell": {"a": 5.78, "b": 10.392, "c": 6.466, "beta": 115.15}, "sites": [["Rb", "4g", 0, 0.3251, 0], ["Na", "2a", 0, 0, 0], ["Na", "4h", 0, 0.1659, 0.5], ["Re", "2d", 0, 0.5, 0.5], ["O", "4i", 0.3033, 0, 0.6673], ["O", "8j", 0.2179, 0.371, 0.6952]], "relaxed_in": "r²SCAN", "starting_structure": "a calculated one from the Open Quantum Materials Database"}, "ground_state": {"method": "r²SCAN", "program": "our DFT code", "energy_above_hull_meV_per_atom": 43, "magnetic_order": "none"}, "notes_on_the_results": {"notes": ["Aligned by the mean electrostatic potential, HSE06's valence-band top lies 0.73 eV below r²SCAN's, and its conduction-band bottom 0.31 eV above r²SCAN's, whose gap is 2.50 eV with the supercell's settings. These values leave out spin–orbit coupling, which narrows the ground state's gap by 0.05 eV. Unless it is said below, a deep level stays put while those edges move, so its depth changes by that edge's shift.", "At the level (+1/0) the electron is localised on a single Re (one with 6 O neighbours). Its energy is taken from the orbital that it fills, in the distorted cell with that orbital empty, since r²SCAN would spread it out, and moves with the conduction-band bottom from r²SCAN to HSE06. It isn't known whether the defect can turn negative, since no starting structure put a second electron into the first one's distortion.", "At a charge of +1, it has 6 O at 2.16 to 2.26 Å, where Na had 6 O at 2.37 to 2.52 Å. At a charge of 0 the defect has the localised electron. 65% of its orbital is on one Re, with 19% in all on two O nearby. The Re's 6 bonds to O, of 1.87 to 1.96 Å, lengthen by between 0.00 and 0.09 Å.", "These energies put the crystal 43 meV per atom above its competing phases of other formulas, so it is taken as level with them, which narrows the chemical potentials' range or fixes them.", "At a charge of 0 the defect can capture a hole from the valence-band top, which frees 2.51 eV. The atoms then move, by 1.7 amu^½ Å in mass-weighted distance, and give 0.87 eV to phonons, so the emission peaks at 1.65 eV. Of that relaxation, 0.40 eV is the correction for the cell's size, mostly for the ions' polarisation beyond it. The motion and its forces are only those within the cell. By the forces that set off that motion, the phonons' mean energy is 70 meV, and so the Huang–Rhys factor is 12. That makes the band 0.58 eV wide at half its height in the cold, and 0.62 eV at 300 K. The two states' parabolas cross 0.78 eV up, which is the classical barrier to capture without light. Any error in HSE06's gap passes into these energies. Stiff modes rule the phonons' mean energy, so the Huang–Rhys factor is a lower bound. The hole is taken from its band's edge, though by this method it first traps itself in this crystal, by 1.04 eV, which would lower the zero-phonon line by as much. In our tests in GaN, this method's emission peaks were 0.15 to 0.9 eV too low.", "At a charge of −1 the extra electrons spread widely from each of the search's usual starting structures that settled in PBEsol, whose conduction band lies too low. A DX centre isn't ruled out.", "By this method an electron also traps itself in the perfect crystal, by 0.60 eV, so no more than the rest of its depth binds it to the defect.", "O₂ is taken as no richer than at 1000 K and 1 bar, and all else is at 0 K. With the Fermi level less than 1.68 eV above the valence-band top its energy is below zero, so it would form until it had pushed the Fermi level back.", "Only the nearest neighbours are listed, so longer bonds may be left out. HSE06 often makes so wide a gap too narrow, by a few tenths of an eV or, in the widest, by over 2 eV, so levels may lie further from one edge or both than is given, and one just inside the true gap may be missed. The edges' error also passes into the formation energies of charged states, and of those with a shallow or localised carrier."], "on_the_method": {"known_error": "Twenty donors' levels were 0.15 eV from measured ones on average, but the seven deeper than 0.1 eV were 0.4 off and the worst 1.4; formation energies were 0.5 eV off for Schottky and Frenkel pairs, nearly all in halides, and a like calculation of neutral oxygen vacancies was 0.8 eV off."}}, "run_times": {"this_property": ["Our DFT code, r²SCAN single point (12 atoms, 4×4×4 k-mesh): 11 s on 4 vCPUs (Intel Xeon).", "Our DFT code, HSE06 single point (12 atoms, 4×4×4 k-mesh): 22 s on 16 vCPUs (AMD EPYC).", "Our DFT code, r²SCAN single point with band energies (12 atoms, 5×5×5 k-mesh, bands at 4 k-points): 13 s on 4 vCPUs (Intel Xeon).", "Our DFT code, r²SCAN DFPT Γ-point phonons, permittivity and Born charges with their ground state (12 atoms, 100 k-points, further k-points of its own for the field's response): 41 s on 16 vCPUs (Intel Xeon).", "pydefect, finite-size charge corrections, 14 runs: 2 to 3 s each on 4 vCPUs, summing to 30 s.", "Its runs, timed or not, include those on the perfect crystal, and any on an element, but not those behind its hull of competing phases."]}}